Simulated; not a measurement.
{"material": "amorphous SiO₂/largely crystalline HfO₂ with an oxide layer of 75% Ti and 25% Mo", "family": "dipole layers between amorphous silica and largely crystalline hafnia", "design": {"dopant": "Ti", "codopant": "Mo", "share": 25}, "added_cations_1e14_per_cm2": {"Mo": 1.81, "Ti": 5.44}, "method": "Learned potentials made this structure. NEP89 quenched the two films, and PET-MAD relaxed them, and then, with every mass set to 25 u, melted the middle of the stack at 5000 K, held it at 3200 K for 4.5 ps, cooled it to 1400 K in 9 ps and then to 100 K, and relaxed it. r²SCAN at 500 eV (PAW, Γ point, dipole correction) then relaxed it for up to 12 steps, towards 0.12 eV/Å. Atoms tagged 0 stayed where the potentials put them, and those tagged 2 moved as one body. The undoped stacks' and crystalline oxides' values were calculated beforehand in the DFT code, with the same PAW files. A threshold shift is the vacuum step of a blank, which is the same stack with a layer of HfO₂, less this stack's.", "check_against_measurements": "This method missed its check: for six elements, differences between mean shifts were 0.32 V off, where 0.25 was allowed and predicting no change gives 0.44. That supports a large change's direction, and not its size. The other quantities are unchecked. No measured shift was compared for Mo. Measured with Ti alone, in other stacks: about +0.25 V for 1 nm of its oxide (Maeng et al., Applied Physics Letters 96, 082905, 2010).", "limits": "There is no silicon channel, gate metal or fixed charge, and the layer was put at the interface by hand. The potentials have no explicit long-range electrostatics. PET-MAD's energies favour large dipoles more than r²SCAN's do, so it probably exaggerates differences between layers. The slab's free faces can set its gap. The melt's height is fixed by an assumed volume for each oxide, which the added thickness mostly repeats.", "note": "This is one small glass. Its step scatters from glass to glass by 0.6 to 1.2 V, depending on the layer, so only the mean of many is a prediction. A state's shares are as the DFT code divides it among the atoms, and another division would give other shares.", "zero_of_the_shifts": "The blank only adds HfO₂ to HfO₂, which should shift nothing, yet its vacuum step lies 0.26 ± 0.05 V from that of the stack with no layer, for an unknown cause. So the zero of these shifts is unsure by about that much, and those from the blank were mostly more negative than the measured ones. This layer's mean shift is negative from the blank and positive from the stack with no layer, so the calculation doesn't show which way it moves a threshold.", "threshold_shift_of_all_cells_V": {"mean": -0.128, "standard_error": 0.061, "cells": 125, "mean_from_the_stack_with_no_layer": 0.131}, "r2SCAN": {"vacuum_step_hafnia_less_silica_eV": -1.914, "slab_gap_eV": 2.805, "highest_filled_state_shares": {"O": 0.94, "Si": 0.0, "Hf": 0.04, "Ti": 0.02, "Mo": 0.0}, "lowest_empty_state_shares": {"O": 0.35, "Si": 0.0, "Hf": 0.03, "Ti": 0.14, "Mo": 0.47}, "threshold_shift_V": 0.389, "largest_force_left_eV_per_angstrom": 0.095, "dopants": {"Mo": {"effective_coordination_number": 4.3, "oxygen_bond_angstrom": 1.808, "share_of_its_oxygens_on_Si": 0.0, "share_of_its_oxygens_on_Hf": 0.4}, "Ti": {"effective_coordination_number": 4.56, "oxygen_bond_angstrom": 1.877, "share_of_its_oxygens_on_Si": 0.3, "share_of_its_oxygens_on_Hf": 0.48}}, "Si_O_Si_bridges": 43, "oxygens_on_one_Si": 10, "O_O_bonds": 0}, "structure_from_the_learned_potentials": {"cell_angstrom": [10.5, 10.5, 29.0], "elements": "O Si Si O O O Si O O O O Si O Si Si O Si Si O O O Si Si O O O O O O O O O Si O O O Si Si O O O Si O O O O Si O Si O Si O O O O Si O O Si Si O O Si Si O O Si O Si O O O Hf O O Hf O O Hf O O O Hf Hf Hf O O Hf O O Hf O O Hf O O O Hf O O O O O O Hf Hf O O O O O O O O O O O Hf Hf O O O O O O Hf Hf O O Hf O O Hf Hf Hf O O O O Hf O Hf Hf Hf O O O Ti O Ti O O O Mo O O O O Ti O Ti O Mo O O Ti Ti O O O", "tags": "11011110011110101111101110110111100101000000001100000110011111001001000012212211222112212211122211111112211121121222122111212212221122222111122111111111111111111111111111", "positions_angstrom": [[0.784, 0.783, 9.326], [2.096, 8.363, 9.156], [0.545, 3.571, 8.638], [4.409, 7.504, 13.895], [10.224, 4.396, 9.792], [8.714, 9.929, 14.839], [6.066, 0.854, 12.74], [4.433, 6.752, 5.051], [5.133, 9.379, 5.547], [9.524, 10.018, 10.684], [4.874, 5.504, 9.281], [9.637, 4.436, 11.311], [7.738, 1.476, 16.477], [8.955, 9.348, 6.688], [5.815, 8.79, 11.212], [5.259, 4.156, 5.107], [8.424, 6.974, 10.941], [0.004, 9.02, 11.519], [10.078, 7.029, 14.322], [3.655, 1.244, 9.468], [8.873, 3.041, 11.566], [8.358, 6.497, 7.941], [3.456, 8.001, 12.676], [6.683, 1.732, 11.519], [1.836, 2.436, 14.184], [4.256, 7.725, 7.489], [8.893, 6.775, 9.411], [9.966, 7.844, 16.616], [6.817, 6.023, 7.865], [6.123, 9.749, 12.477], [9.622, 7.687, 11.723], [7.018, 7.738, 11.004], [4.532, 10.43, 9.03], [9.848, 2.943, 7.664], [9.446, 10.3, 7.902], [4.437, 7.937, 11.377], [4.066, 5.213, 5.485], [2.112, 1.506, 9.983], [5.896, 3.523, 7.518], [5.955, 1.586, 5.592], [10.474, 4.151, 5.374], [6.244, 3.152, 5.972], [1.408, 8.662, 7.725], [2.59, 8.597, 5.484], [10.284, 9.016, 5.762], [8.441, 7.936, 7.262], [7.691, 2.556, 10.546], [1.235, 8.651, 10.497], [6.064, 0.06, 6.206], [7.864, 3.404, 5.785], [1.165, 8.214, 6.192], [2.559, 4.74, 5.038], [1.379, 4.453, 7.541], [8.488, 1.559, 9.527], [2.13, 7.032, 12.709], [1.242, 4.994, 5.989], [0.971, 6.608, 6.02], [2.58, 6.794, 9.143], [7.438, 0.258, 15.477], [9.673, 0.446, 9.355], [5.687, 9.844, 9.999], [6.981, 3.834, 9.737], [9.262, 3.897, 6.449], [3.867, 6.323, 8.278], [3.338, 9.366, 9.151], [5.434, 0.229, 7.705], [4.122, 8.143, 5.89], [8.417, 5.495, 11.559], [6.134, 4.733, 8.579], [9.126, 5.378, 7.091], [7.634, 10.082, 6.048], [3.843, 5.244, 7.084], [3.801, 2.515, 18.426], [5.552, 7.742, 22.146], [5.55, 10.465, 21.952], [9.206, 5.993, 16.086], [9.051, 7.741, 22.144], [7.303, 5.255, 23.907], [0.136, 7.674, 18.602], [7.423, 6.201, 20.393], [9.054, 10.465, 21.953], [0.3, 2.814, 23.957], [9.051, 3.962, 23.534], [9.012, 4.851, 19.819], [7.194, 2.755, 17.845], [3.8, 5.256, 23.907], [9.049, 2.491, 22.144], [3.644, 7.857, 18.532], [3.8, 8.064, 23.959], [7.301, 2.814, 23.962], [9.146, 10.29, 19.86], [0.283, 1.201, 20.333], [9.719, 0.642, 18.179], [9.052, 9.211, 23.536], [0.302, 8.063, 23.959], [0.302, 0.006, 23.91], [5.125, 5.092, 15.077], [2.03, 5.196, 19.875], [5.717, 8.746, 18.883], [2.315, 5.247, 14.737], [6.227, 6.344, 18.224], [7.361, 6.809, 16.011], [8.636, 8.599, 18.852], [0.3, 5.256, 23.907], [2.052, 3.961, 23.534], [7.131, 8.159, 17.61], [4.289, 6.808, 16.818], [5.504, 1.436, 18.338], [7.301, 0.004, 23.909], [3.761, 1.256, 20.252], [3.913, 6.495, 20.176], [9.053, 5.215, 21.95], [0.667, 3.828, 19.525], [2.052, 10.464, 21.952], [5.552, 5.216, 21.951], [5.552, 2.491, 22.147], [7.306, 0.669, 20.21], [5.552, 3.962, 23.534], [7.301, 6.627, 22.434], [0.336, 9.097, 20.098], [0.196, 6.33, 20.312], [1.94, 6.548, 18.396], [2.052, 2.49, 22.144], [0.43, 2.582, 16.599], [3.801, 2.815, 23.96], [3.801, 1.375, 22.435], [5.701, 5.182, 19.786], [7.302, 8.063, 23.961], [2.05, 5.215, 21.951], [2.051, 9.211, 23.535], [9.06, 3.129, 18.581], [3.59, 9.25, 20.027], [0.3, 6.626, 22.433], [5.552, 9.212, 23.536], [0.3, 1.376, 22.434], [2.051, 7.742, 22.143], [3.801, 0.005, 23.91], [2.886, 3.439, 16.712], [0.319, 4.784, 12.364], [1.955, 10.388, 19.793], [1.759, 9.012, 18.09], [7.3, 1.376, 22.436], [3.801, 6.627, 22.433], [5.39, 10.486, 19.813], [1.797, 2.99, 9.459], [2.03, 1.342, 11.585], [7.123, 3.77, 19.782], [2.875, 0.819, 13.128], [6.71, 0.986, 14.21], [3.816, 6.343, 15.136], [9.404, 5.918, 18.12], [6.709, 9.608, 16.355], [3.112, 0.395, 15.078], [1.514, 3.476, 15.536], [5.424, 3.951, 17.776], [0.695, 10.151, 15.89], [4.524, 1.385, 12.848], [0.316, 9.466, 13.054], [10.211, 9.011, 14.815], [3.91, 9.586, 17.253], [0.894, 5.963, 13.598], [2.348, 8.092, 15.388], [2.476, 9.649, 16.162], [2.05, 1.394, 18.342], [3.702, 3.99, 19.715], [6.112, 5.352, 16.574], [0.158, 2.134, 18.507], [3.042, 9.564, 12.801], [7.679, 4.35, 16.547], [0.036, 4.684, 15.173]]}, "structure_after_r2SCAN": {"cell_angstrom": [10.5, 10.5, 29.0], "elements": "O Si Si O O O Si O O O O Si O Si Si O Si Si O O O Si Si O O O O O O O O O Si O O O Si Si O O O Si O O O O Si O Si O Si O O O O Si O O Si Si O O Si Si O O Si O Si O O O Hf O O Hf O O Hf O O O Hf Hf Hf O O Hf O O Hf O O Hf O O O Hf O O O O O O Hf Hf O O O O O O O O O O O Hf Hf O O O O O O Hf Hf O O Hf O O Hf Hf Hf O O O O Hf O Hf Hf Hf O O O Ti O Ti O O O Mo O O O O Ti O Ti O Mo O O Ti Ti O O O", "tags": "11011110011110101111101110110111100101000000001100000110011111001001000012212211222112212211122211111112211121121222122111212212221122222111122111111111111111111111111111", "positions_angstrom": [[0.834, 0.804, 9.243], [2.127, 8.375, 9.136], [0.545, 3.571, 8.638], [4.612, 7.573, 13.787], [10.222, 4.419, 9.771], [8.94, 10.027, 14.746], [6.183, 0.866, 12.684], [4.433, 6.752, 5.051], [5.133, 9.379, 5.547], [9.601, 10.101, 10.688], [4.872, 5.496, 9.28], [9.696, 4.476, 11.305], [8.016, 1.604, 16.33], [8.955, 9.348, 6.688], [5.9, 8.824, 11.164], [5.259, 4.156, 5.107], [8.497, 7.012, 10.919], [0.073, 9.076, 11.493], [10.315, 7.079, 14.262], [3.674, 1.279, 9.42], [8.922, 3.091, 11.572], [8.358, 6.497, 7.941], [3.6, 8.04, 12.6], [6.783, 1.727, 11.458], [2.07, 2.524, 14.051], [4.256, 7.725, 7.489], [8.948, 6.772, 9.395], [10.2, 7.953, 16.531], [6.817, 6.023, 7.865], [6.221, 9.757, 12.445], [9.663, 7.766, 11.709], [7.093, 7.776, 10.933], [4.548, 10.456, 9.028], [9.848, 2.943, 7.664], [9.446, 10.3, 7.902], [4.535, 7.944, 11.279], [4.066, 5.213, 5.485], [2.139, 1.527, 9.941], [5.896, 3.523, 7.518], [5.955, 1.586, 5.592], [10.474, 4.151, 5.374], [6.244, 3.152, 5.972], [1.408, 8.662, 7.725], [2.59, 8.597, 5.484], [10.284, 9.016, 5.762], [8.441, 7.936, 7.262], [7.767, 2.6, 10.52], [1.279, 8.678, 10.474], [6.064, 0.06, 6.206], [7.864, 3.404, 5.785], [1.165, 8.214, 6.192], [2.559, 4.74, 5.038], [1.379, 4.453, 7.541], [8.574, 1.619, 9.504], [2.292, 7.064, 12.645], [1.242, 4.994, 5.989], [0.971, 6.608, 6.02], [2.589, 6.801, 9.146], [7.67, 0.359, 15.379], [9.724, 0.48, 9.326], [5.723, 9.907, 9.99], [7.025, 3.863, 9.726], [9.262, 3.897, 6.449], [3.867, 6.323, 8.278], [3.366, 9.383, 9.146], [5.434, 0.229, 7.705], [4.122, 8.143, 5.89], [8.501, 5.553, 11.586], [6.134, 4.733, 8.579], [9.126, 5.378, 7.091], [7.634, 10.082, 6.048], [3.843, 5.244, 7.084], [4.128, 2.63, 18.292], [5.885, 7.861, 22.032], [5.884, 10.584, 21.838], [9.466, 6.061, 15.996], [9.385, 7.86, 22.03], [7.637, 5.374, 23.793], [0.445, 7.796, 18.501], [7.748, 6.319, 20.272], [9.387, 10.584, 21.839], [0.634, 2.934, 23.843], [9.385, 4.081, 23.42], [9.311, 4.976, 19.716], [7.521, 2.88, 17.715], [4.134, 5.375, 23.793], [9.383, 2.61, 22.03], [3.974, 7.967, 18.417], [4.134, 8.183, 23.845], [7.634, 2.933, 23.848], [9.464, 10.408, 19.751], [0.612, 1.32, 20.22], [9.998, 0.784, 18.082], [9.386, 9.33, 23.422], [0.635, 8.182, 23.845], [0.636, 0.125, 23.796], [5.414, 5.177, 14.952], [2.353, 5.314, 19.76], [6.043, 8.871, 18.772], [2.578, 5.3, 14.634], [6.532, 6.466, 18.123], [7.636, 6.922, 15.908], [8.948, 8.72, 18.77], [0.634, 5.375, 23.793], [2.386, 4.08, 23.42], [7.46, 8.26, 17.511], [4.601, 6.872, 16.7], [5.831, 1.553, 18.217], [7.635, 0.123, 23.795], [4.095, 1.372, 20.137], [4.239, 6.609, 20.068], [9.387, 5.334, 21.836], [1.016, 3.937, 19.391], [2.386, 10.583, 21.838], [5.886, 5.335, 21.837], [5.886, 2.61, 22.033], [7.633, 0.801, 20.104], [5.886, 4.081, 23.42], [7.634, 6.746, 22.32], [0.655, 9.216, 19.993], [0.524, 6.449, 20.199], [2.262, 6.671, 18.286], [2.386, 2.609, 22.03], [0.765, 2.647, 16.513], [4.135, 2.934, 23.846], [4.135, 1.494, 22.321], [6.014, 5.291, 19.668], [7.636, 8.182, 23.847], [2.384, 5.334, 21.837], [2.385, 9.33, 23.421], [9.381, 3.266, 18.463], [3.915, 9.369, 19.898], [0.634, 6.745, 22.319], [5.886, 9.331, 23.422], [0.634, 1.494, 22.32], [2.384, 7.861, 22.029], [4.135, 0.124, 23.796], [3.231, 3.503, 16.567], [0.42, 4.817, 12.319], [2.279, 10.505, 19.682], [2.068, 9.132, 17.991], [7.634, 1.495, 22.322], [4.134, 6.746, 22.319], [5.722, 10.612, 19.693], [1.792, 3.026, 9.495], [2.065, 1.302, 11.534], [7.443, 3.887, 19.671], [3.001, 0.859, 13.043], [6.863, 1.03, 14.134], [4.077, 6.397, 15.028], [9.713, 6.031, 18.024], [6.98, 9.722, 16.301], [3.337, 0.491, 14.988], [1.825, 3.548, 15.428], [5.744, 4.068, 17.67], [0.939, 10.212, 15.806], [4.646, 1.422, 12.76], [0.485, 9.506, 13.004], [10.428, 9.083, 14.771], [4.212, 9.642, 17.1], [1.084, 5.985, 13.525], [2.596, 8.164, 15.31], [2.734, 9.729, 16.067], [2.378, 1.504, 18.233], [4.015, 4.106, 19.578], [6.378, 5.481, 16.452], [0.475, 2.266, 18.403], [3.19, 9.595, 12.741], [7.979, 4.479, 16.436], [0.325, 4.754, 15.14]]}, "run_times": ["melt and quench of 2 cells with the learned potential PET-MAD, 64 runs (170 atoms): 2,052 to 5,872 s each on 4 vCPUs (AMD EPYC, Intel Xeon).", "r²SCAN relaxation, 127 runs (170 atoms): 117 to 719 s each on 16 vCPUs (AMD EPYC, Intel Xeon).", "HSE06 single point, 4 runs (170 atoms): 478 to 1,026 s each on 16 vCPUs (AMD EPYC, Intel Xeon)."]}